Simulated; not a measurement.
{"formula": "C", "space_group": "Fd-3m", "property": "the band gap in the modified Becke–Johnson potential, a semilocal stand-in for a hybrid", "method": {"name": "the mBJ potential, starting from the crystal as relaxed in r²SCAN", "program": "VASP 6.6.1", "run_in": "mBJ", "in_general": "Tran and Blaha's potential (2009) is made for gaps. It is self-consistent on the ground state's structure and magnetic order, without spin–orbit coupling. In our tests against measured gaps, it erred by 0.2 eV without bias for 29 common s–p semiconductors, where r²SCAN was 0.55 too low. mBJ averaged 0.7 too low for wide-gap insulators, 0.4 for empty d shells and 1.3 for copper(I). Open d shells can be far off. VASP gives the potential and its levels, and our own scripts find the band edges.", "caveats": ["The authors of mBJ fitted its two parameters to the measured band gaps of 23 solids, and this crystal may have been among them."]}, "values": {"band_gap_in_mBJ_in_eV": 4.95, "excess_of_the_least_direct_gap_over_the_band_gap_in_mBJ_in_eV": 1.7}, "structure": {"origin_choice": 2, "cell": {"a": 3.56}, "sites": [["C", "8a", 0.125, 0.125, 0.125]], "relaxed_in": "r²SCAN", "starting_structure": "a measured one from the Crystallography Open Database"}, "notes_on_the_results": {"notes": ["Band gap in mBJ, by VASP, on the structure that r²SCAN gave: 4.95 eV, indirect, from Γ to a point near k = (0.74, 0, 0). The least direct gap is 6.66 eV, at Γ. Here k is in the reciprocal axes of the conventional cell.", "The potential's strength c, which follows from the cell's mean of |∇ρ|/ρ, is 1.27. Becke and Johnson's own potential has c = 1.", "Band gap in r²SCAN itself, by our DFT code in the ground state: 4.36 eV, indirect, from Γ to a point near k = (0.72, 0, 0)."]}, "run_times": {"this_calculation": ["VASP, mBJ ground state and band-edge search (2 atoms, 9×9×9 k-mesh): 17 s on 16 vCPUs (AMD EPYC)."]}}